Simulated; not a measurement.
{"formula": "RhZnGe", "space_group": "P4/nmm", "property": "electric field gradients and quadrupole couplings", "method": {"name": "r²SCAN", "program": "dft", "known_error": "In our tests on 74 crystals, 83 quadrupole couplings of various elements lay typically 10% from the measured ones, and within 25% four times in five, though small ones can be far off."}, "notes": ["The gradients are for atoms at rest. Vzz is the tensor's principal value of largest size. A coupling is the size of eQVzz/h, for the isotope's tabulated quadrupole moment Q (Stone, IAEA, INDC(NDS)-0833, 2021)."], "caution": "Some of these results are doubtful; see the notes after them.", "structure": {"origin_choice": 2, "cell": {"a": 3.435, "c": 7.519}, "sites": [["Rh", "2c", 0.25, 0.25, 0.2754], ["Zn", "2a", 0.75, 0.25, 0], ["Ge", "2c", 0.25, 0.25, 0.6157]], "relaxed_in": "r²SCAN", "starting_structure": "a calculated one from the Alexandria database"}, "values": {"sites": {"Rh": {"Vzz_1e21_V_per_m2": -6.59, "asymmetry": 0.0}, "Zn": {"Vzz_1e21_V_per_m2": -0.23, "asymmetry": 0.0, "Vzz_axis": "along c", "isotope": "67Zn", "quadrupole_coupling_size_MHz": 0.669, "highest_NQR_line_MHz": 0.201}, "Ge": {"Vzz_1e21_V_per_m2": -2.85, "asymmetry": 0.0, "isotope": "73Ge", "quadrupole_coupling_size_MHz": 13.5, "highest_NQR_line_MHz": 2.25}}}, "ground_state": {"method": "r²SCAN", "program": "dft", "energy_above_hull_meV_per_atom": 121, "magnetic_order": "none"}, "notes_on_the_results": {"notes": ["At Rh and Ge, a coarser mesh of k-points may change the gradient by up to a quarter, or by 0.04 × 10²¹ V/m² where it is small."]}, "run_times": {"this_property": ["r²SCAN single point with electric field gradients (6 atoms, 4,536 k-points): 10 s on 16 vCPUs (AMD EPYC).", "r²SCAN single point with electric field gradients (6 atoms, 2,028 k-points): 22 s on 4 vCPUs (AMD EPYC).", "Together these used 4.1 vCPU-minutes."]}}